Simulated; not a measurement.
{"title": "the first reaction of F₂ near the Si–Ge back bond of (*Ge)₂(*SiH)SiH, on Si(100)-(2×1), with one H on each dimer atom", "sort": "an etchant's first reaction at a bond", "process": "chemical etching, by neutral molecules or atoms in a vacuum, with no ions, light or solvent", "equation": "the surface + F₂(g) → F (on a further Si45 and a further Si54) + F (on a further Si56), with the surface's Si45–Si54 parted", "notation": "A star marks an atom that is bound to the rest of the solid, a dot a dangling bond, and (g) one molecule or atom in the gas.", "surface": "Si(100)-(2×1), with one H on each dimer atom. Ge took the place of two of the Si atoms that bind the reacting atom to the solid.", "molecules": ["F₂, fluorine"], "method": {"slab": "The slab was cut from the bulk crystal, with 7 atomic layers and an H-capped back. The lowest 2 layers and their H are held. For this record DFT relaxed all but the 32 held atoms of the slab's 80 (Ge₂Si₅₄H₂₄), in a periodic cell of 10.87 by 10.87 Å at 90° (1.18 nm²) that is 25 Å high.", "dft": "Plane-wave PAW DFT, with a cutoff of 570 eV (around which the plane waves fade out), a 2×2 mesh of k-points shifted from Γ by 0.5 and 0.5 of a step, Gaussian smearing of 0.01 eV and a dipole correction. Each gas is one molecule in a box, at the same cutoff. Structures were converged on r²SCAN+rVV10's own forces, to 0.03 eV/Å unless a doubt says otherwise, by our optimiser, in which a learned potential only chooses the next point. Each energy is then a single point with a search for lower electronic states, magnetic ones included. The values in HSE06-D3(BJ), rev-vdW-DF2, RPBE and ωB97M-V are such single points on r²SCAN+rVV10's structures, and not those methods' own minima or saddles. RPBE has no dispersion term, so can put a state that dispersion binds, as it does a large adsorbed molecule, far too high.", "search": "Paths were searched with the potential PET-MAD (PET-MAD-S 1.6, learned from r²SCAN without spin), with D3(BJ) added. From 5 choices of reacting atoms it relaxed 80 poses with the bonds half made, tried to climb from 16 of them to saddles, and drove the bonds from 10 other starts, and found 10 paths, repeats included. The choices were of these sorts: end on; side on. One of the lowest paths was then tried in DFT. A lower path, or another reaction altogether, may exist. Any barrier between the gas and the path's start wasn't searched for in DFT. Beside those counts, a second search from 40 new starts, with another learned potential, offered DFT no further path. Paths that begin after some other reaction were refused.", "zero_point_terms": "They are harmonic, from the vibrations of 14 atoms at and around the reacting bonds, with all the others held."}, "known_errors": ["Where 17 saddles from the same search were set against experiments, mostly for small molecules on silicon and metals, r²SCAN+rVV10's energy from the gas was off by 0.38 eV on average (70% of their mean size), and too low in 16. Against seven measured activation energies of eliminations from silanes, halodisilanes and germanes in the gas, r²SCAN+rVV10 with zero-point terms was off by 0.18 eV on average (8%), and missed our mark on the changes between like reactions (0.28 eV off, or about 100% of their mean size). On those molecules ωB97M-V (7%) and CCSD(T) (5%) met our marks. The highest step of one atom's removal didn't predict the measured activation energies of eight whole etches of Si and SiO₂, and missed our mark. Three of those, all by halogens or their atoms, had a stage for which no path to a stable product was found, and the other five were off by 0.8 eV on average (about 80%).", "In a random 44 steps with a whole barrier, a harder search from another seed moved that by a mean 0.04 eV (3%), and lowered no highest saddle by over 0.05 eV, but in two it found only a barrier 0.3 or 0.5 eV (5 or 48%) higher. Of eight with a partial or stray path, it lowered one by 1.05 eV (75% of those barriers' mean). Of 11 with no barrier, it gave a saddle in one. ", "Energies are electronic ones, extrapolated to no smearing, with no zero-point, thermal or entropy terms and no spin–orbit coupling. They hold for this slab and coverage, and the slab's size wasn't varied for this case.", "Only this bond was searched, so the etchant may react more easily at another. "], "doubts": ["This is the flat monohydride, whereas a wafer that was last cleaned in HF is rougher and richer in H.", "Some of these results are doubtful; see the notes after them."], "reacting_bonds": {"mechanism_searched": "A search for the cleavage of just this bond found no path from the whole etchant and surface. So this one asked only for one F–F bond's parting beside it, and the equation tells what followed.", "how_the_search_began": "side on", "bonds_to_break": ["F81–F82"], "pairs_that_the_search_drew_together": ["Si49–F81", "Ge48–F82"], "bonds_free_to_break_or_stay": ["Si49–Ge48"]}, "outcome": "No barrier was found along this path. DFT followed it downhill to the reacted state. It starts 0.06 eV below the reactants apart, with the gas's nearest atom 3.0 Å from one of the surface's.", "values": [{"quantity": "barrier from the path's start to its end", "definition": "No saddle was found, in r²SCAN+rVV10. The other methods didn't test that.", "eV": {"r²SCAN+rVV10": 0.0}}, {"quantity": "reaction energy", "definition": "The energy of the path's end less that of the reactants apart. It's negative where the step releases energy. The product is the minimum in which this path ends, and may not be the lowest.", "eV": {"r²SCAN+rVV10": -5.61, "HSE06-D3(BJ)": -5.39, "rev-vdW-DF2": -5.41, "RPBE": -4.68, "ωB97M-V": -5.75}, "agreement": "The slab's 4 methods with dispersion agree on the sign, and span 0.36 eV, or 6% of r²SCAN+rVV10's value. RPBE, without dispersion, has the same sign as r²SCAN+rVV10.", "zero_point_term_to_add_eV": {"r²SCAN+rVV10": 0.05}}], "notes": ["HSE06-D3(BJ)'s values are less sure, since the program warned of the path's end (dispersion reference change)."], "states": {"about": "All of these are r²SCAN+rVV10's, unless a key names another method. An atom's number is its place in the cell, and a bonded neighbour is any atom within about 1.3 times the sum of the covalent radii, which at a saddle can be a mere contact. Energies count from the surface before the step, with any arriving gas far away. Stiff vibrations are the harmonic ones above 1300 cm⁻¹, of the atoms around the reacting bonds alone. Bader's charges are left out where their basins were doubtful, and on a slab with covalent bonds between like atoms, where their signs can mislead. Löwdin's are on another scale, and are too positive by the electrons that their orbitals miss, as their mean shows. A slab's gap and edges are those of the whole thin slab at its k-points, surface states and underside included, so they aren't the material's own. Those points omit Γ, so they can overstate even the slab's gap, and serve only to compare states. Where a molecule has no bound empty level, its LUMO is a state of its box. The dipole is the whole cell's, and is positive where its positive end is on top.", "in_order": [{"state": "the surface before the step", "is": "a minimum", "lengths_Å": {"Si49–Ge48": 2.39}, "stiff_vibrations_per_cm": [2155, 2159, 2164], "bonded_neighbours_Å": {"Ge48": "Si49 2.39, Si56 2.39, Si36 2.39, Si33 2.41", "Si49": "H73 1.49, Ge48 2.39, Ge41 2.39, Si52 2.40"}, "loewdin_charges_e": {"Ge48": -0.1, "Si49": 0.21, "mean of all atoms": 0.04}, "gap_eV": {"r²SCAN+rVV10": 1.68, "HSE06-D3(BJ)": 2.11}, "band_edges_from_the_vacuum_eV": {"r²SCAN+rVV10": {"highest_filled": -5.21, "lowest_empty": -3.53}, "HSE06-D3(BJ)": {"highest_filled": -5.45, "lowest_empty": -3.34}}, "dipole_e_Å": 0.04}, {"state": "the arriving gas", "is": "a molecule of F₂", "lengths_Å": {"F81–F82": 1.4}, "bonded_neighbours_Å": {"F81": "F82 1.40", "F82": "F81 1.40"}, "loewdin_charges_e": {"F81": 0.02, "F82": 0.02, "mean of all atoms": 0.02}, "homo_lumo_gap_eV": {"r²SCAN+rVV10": 4.73, "HSE06-D3(BJ)": 7.19}}, {"state": "the path's start", "is": "no minimum, but the point from which DFT's free relaxation began, as the potential's search placed it", "energy_eV": -0.06, "lengths_Å": {"F81–F82": 1.41, "Si49–F81": 4.33, "Ge48–F82": 5.47, "Si49–Ge48": 2.39}}, {"state": "the path's end", "is": "a minimum", "energy_eV": -5.61, "lengths_Å": {"F81–F82": 3.67, "Si49–F81": 4.72, "Ge48–F82": 3.03, "Si49–Ge48": 2.38}, "stiff_vibrations_per_cm": [2158, 2165, 2175], "bonded_neighbours_Å": {"Ge48": "Si56 2.37, Si49 2.38, Si36 2.38, Si33 2.41", "Si49": "H73 1.49, Ge48 2.38, Ge41 2.39, Si52 2.40", "F81": "Si54 1.78, Si45 1.82", "F82": "Si56 1.68"}, "loewdin_charges_e": {"Ge48": -0.1, "Si49": 0.21, "F81": -0.4, "F82": -0.54, "mean of all atoms": 0.04}, "gap_eV": {"r²SCAN+rVV10": 1.39, "HSE06-D3(BJ)": 1.8}, "dipole_e_Å": -0.04, "other_bonds_since_the_reactants": "Si45–F81, Si54–F81 and Si56–F82 formed, and Si45–Si54 parted"}]}, "structures": {"about": "Positions in Å of the reacting groups and the atoms that hold them, with the vacuum along +z. The minima and saddles are r²SCAN+rVV10's. The slab is periodic in its plane, so two bonded atoms may be printed a cell apart.", "the path's start": "Si33 -0.01 5.45 12.48; Si36 2.73 2.71 12.24; Ge41 4.15 6.73 13.76; Si45 -1.44 6.88 13.73; Ge48 1.42 4.01 13.76; Si49 3.25 4.90 15.01; Si52 4.95 3.21 14.96; Si54 -0.51 8.66 14.95; Si56 0.49 2.17 14.98; H73 2.88 5.27 16.41; F81 0.56 5.93 18.24; F82 1.46 5.25 19.09", "the path's end": "Si33 0.04 5.39 12.44; Si36 2.74 2.68 12.26; Ge41 4.14 6.73 13.75; Si45 -1.59 6.62 13.61; Ge48 1.45 3.98 13.79; Si49 3.26 4.90 15.01; Si52 4.91 3.16 14.96; Si54 -0.28 9.18 15.22; Si56 0.03 2.64 15.15; H73 2.89 5.29 16.41; F81 -0.70 7.46 14.95; F82 -1.11 3.84 15.40"}, "notes_on_the_results": {"doubts": ["By the path's end, Si45–Si54 parted too. The search didn't ask for that, and the energies include it."]}, "run_times": ["r²SCAN+rVV10 relaxation, with the learned potential PET-MAD choosing the steps, 5 runs (80 to 82 atoms): 52 to 79 s each on 16 vCPUs (AMD EPYC, AMD EPYC 9755, Intel Xeon).", "r²SCAN+rVV10 single point, with a search for lower electronic states, 7 runs (80 to 82 atoms): 66 to 185 s each on 16 vCPUs (AMD EPYC, Intel Xeon).", "search for the step's paths with the learned potential PET-MAD and D3(BJ), 2 runs (82 atoms): 589 to 3,946 s each on 16 vCPUs (AMD EPYC).", "starts for a second search with the learned potential PET-MAD and D3(BJ), 2 runs (82 atoms): 232 to 266 s each on 8 vCPUs (AMD EPYC).", "searches for saddles and their ends with a learned potential, and not DFT, 2 runs (82 atoms): 72 to 159 s each on one shared H100.", "search for the lowest product with the learned potential PET-MAD and D3(BJ) (82 atoms): 228 s on 16 vCPUs (AMD EPYC).", "r²SCAN+rVV10 relaxation of a molecule in the DFT code, with the learned potential PET-MAD choosing the steps (2 atoms): 16 s on 8 vCPUs (AMD EPYC).", "r²SCAN+rVV10 single point of a molecule in the DFT code, with a search for lower electronic states (2 atoms): 18 s on 8 vCPUs (AMD EPYC).", "rev-vdW-DF2 single point of a molecule in the DFT code, with a search for lower electronic states (2 atoms): 8 s on 8 vCPUs (AMD EPYC).", "RPBE single point of a molecule in the DFT code, with a search for lower electronic states (2 atoms): 5 s on 8 vCPUs (AMD EPYC).", "HSE06-D3(BJ) single point of a molecule in the DFT code, with a search for lower electronic states (2 atoms): 14 s on 8 vCPUs (AMD EPYC).", "ωB97M-V single point of a molecule in the DFT code, with a search for lower electronic states (2 atoms): 33 s on 8 vCPUs (AMD EPYC).", "rev-vdW-DF2 single point, with a search for lower electronic states, 4 runs (80 to 82 atoms): 37 to 104 s each on 16 vCPUs (AMD EPYC, Intel Xeon).", "RPBE single point, with a search for lower electronic states, 4 runs (80 to 82 atoms): 34 to 105 s each on 16 vCPUs (AMD EPYC, Intel Xeon).", "HSE06-D3(BJ) single point, with a search for lower electronic states, 3 runs (80 to 82 atoms): 368 to 416 s each on 16 vCPUs (Intel Xeon).", "ωB97M-V single point, with a search for lower electronic states, 3 runs (80 to 82 atoms): 1,069 to 1,624 s each on 16 vCPUs (AMD EPYC, Intel Xeon).", "r²SCAN+rVV10 force constants by finite differences in the DFT code, 4 runs (80 to 82 atoms): 679 to 1,241 s each on 16 vCPUs (AMD EPYC 9755, Intel Xeon 6975P-C).", "r²SCAN+rVV10 force constants by finite differences in the DFT code (2 atoms): 20 s on 8 vCPUs (AMD EPYC).", "r²SCAN+rVV10 search for saddles and their ends in the DFT code, with the learned potential PET-MAD choosing the steps (82 atoms): 254 s on 16 vCPUs (AMD EPYC).", "HSE06-D3(BJ) single point, with a search for lower electronic states (80 atoms): 13 s on one H200.", "ωB97M-V single point, with a search for lower electronic states (80 atoms): 34 s on one H200.", "search for open lines to the bond with the learned potential PET-MAD and D3(BJ) (82 atoms): 323 s on 16 vCPUs (Intel Xeon).", "search for an intact product with the learned potential PET-MAD and D3(BJ) (82 atoms): 283 s on 16 vCPUs (AMD EPYC)."]}